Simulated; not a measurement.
{"formula": "ZrNb3Co8", "space_group": "P3m1", "property": "magnetic moments under pressure", "method": {"name": "r²SCAN, from cells of slightly less and more volume with the shape and atoms relaxed, at 0 K", "program": "dft", "known_error": "In our tests of r²SCAN on three strongly magnetic metals, the net moment's fall with pressure was within 12% of the measured one in two of them, but three times too small in YFe₂, and in 29 crystals whose d ln m/d ln V was 1 or more, another meta-GGA found no magnetic order in half, and typically differed by a factor of two in the rest."}, "notes": ["The remaining notes are on the crystal's structure and ground state.", "r²SCAN puts the magnetic metals Cr, Fe and Co too low in energy beside many of their compounds, so one that has been made can seem unstable, most of all where that element is among its competing phases.", "r²SCAN can give a metal moments that are too large, or that the real one lacks, and can choose the wrong order."], "structure": {"cell": {"a": 4.823, "c": 7.889}, "sites": [["Zr", "1a", 0, 0, 0], ["Nb", "1a", 0, 0, 0.3878], ["Nb", "1b", "1/3", "2/3", 0.4889], ["Nb", "1b", "1/3", "2/3", 0.8573], ["Co", "1c", "2/3", "1/3", 0.4387], ["Co", "1c", "2/3", "1/3", 0.9411], ["Co", "3d", 0.4977, 0.5023, 0.186], ["Co", "3d", 0.8358, 0.1642, 0.6868]], "relaxed_in": "r²SCAN", "starting_structure": "a calculated one from the Alexandria database"}, "values": {"log_moment_slope_with_log_volume": 1.36, "hydrostatic_bulk_modulus_GPa": 191}, "ground_state": {"method": "r²SCAN", "program": "dft", "energy_above_hull_meV_per_atom": 53, "magnetic_order": "ferromagnetic"}, "notes_on_the_results": {"notes": ["With 2% less and more volume (steps of 0.02 in ln V), and the shape and atoms relaxed, in the same magnetic order, the pressure changes by +4.00 and −3.66 GPa, which is a bulk modulus of 191 GPa. Each 1% of volume changes a by 0.33% and c by 0.35%.", "The integral of the spin density's size, which is 1.34 μB per atom, changes by −2.74% when squeezed and by +2.68% when stretched, so d ln m/d ln V is 1.36. The net moment changes by −0.228 and +0.232 μB per formula unit."]}, "run_times": {"this_property": ["r²SCAN relaxation in a fixed cell, 5 runs (12 atoms, 700 k-points, spin-polarised): from 33 s to 75 s (both of those: 3 steps) on 16 vCPUs, summing to 4.2 min."]}}